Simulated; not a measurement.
{"material": "amorphous Hf₅₅Si₃₆Ta₉ oxide", "nominal_atomic_percent": {"Hf": 18.06, "O": 67.16, "Si": 11.82, "Ta": 2.96}, "how_its_cells_were_made": "The learned potential PET-MAD-S 1.6 cooled 6 melts of about 99 atoms (starting temperature 4000 to 4400 K) at 89 to 97 K/ps, with its pressure corrected to DFT's, to 45% of their starting temperature, and then to 300 K in a few ps. VASP, in r²SCAN+rVV10 without spin, then relaxed each glass's atoms and volume at 0 K. Springs kept the hot anions from pairing. So fast a quench leaves more disorder than a real glass has, and the composition may really crystallise or unmix.", "cell": "Number 2 of 6. One cell's values scatter about the glass's.", "atoms_in_the_cell": {"Hf": 18, "O": 68, "Si": 11, "Ta": 4}, "structure": {"method": "A learned potential's quench, last relaxed in r²SCAN+rVV10 by our DFT code.", "cubic_cell_side_angstrom": 10.971, "positions_angstrom": {"Hf": [[7.41, 0.75, 8.31], [6.85, 9.29, 2.8], [9.01, 3.3, 4.16], [5.53, 9.05, 6.48], [3.87, 1.59, 6.0], [8.37, 2.69, 0.48], [6.59, 7.2, 0.33], [3.57, 5.96, 2.3], [5.51, 4.37, 5.0], [2.99, 6.65, 6.66], [8.15, 10.47, 0.3], [5.7, 1.45, 2.68], [0.57, 1.13, 4.62], [10.3, 7.59, 0.87], [0.48, 4.13, 1.89], [3.8, 9.36, 4.04], [8.43, 8.15, 8.53], [10.14, 9.39, 3.7]], "O": [[9.24, 1.2, 7.94], [3.0, 1.26, 7.73], [5.2, 4.88, 2.83], [5.21, 4.93, 8.7], [10.87, 5.65, 9.34], [0.17, 3.33, 4.19], [8.67, 7.63, 10.64], [4.34, 1.97, 1.33], [0.63, 0.57, 8.84], [4.59, 6.59, 0.57], [9.56, 7.65, 4.54], [7.34, 8.52, 6.95], [9.46, 1.47, 5.1], [0.9, 7.82, 10.51], [0.51, 3.75, 10.97], [0.99, 7.23, 6.7], [2.9, 10.04, 9.08], [0.79, 5.83, 4.58], [9.02, 3.88, 10.08], [2.56, 1.38, 10.35], [5.13, 10.48, 2.88], [4.71, 3.26, 6.83], [4.93, 7.17, 7.33], [6.71, 2.61, 8.18], [7.48, 1.27, 10.37], [6.63, 9.22, 0.66], [10.44, 5.9, 1.72], [8.26, 10.18, 4.21], [5.8, 8.73, 4.52], [7.37, 1.84, 4.09], [2.85, 8.93, 0.85], [3.38, 7.64, 3.18], [9.64, 6.77, 7.46], [9.37, 4.8, 5.45], [9.74, 1.13, 0.53], [6.74, 3.03, 1.71], [4.66, 8.41, 9.91], [3.75, 5.35, 5.03], [0.33, 10.17, 5.05], [4.36, 10.73, 5.57], [2.5, 7.0, 8.73], [7.25, 5.33, 0.94], [0.58, 8.58, 2.32], [0.54, 1.62, 6.49], [10.39, 8.81, 8.66], [2.28, 4.5, 2.93], [4.84, 0.15, 10.52], [7.14, 0.33, 6.28], [6.97, 6.73, 8.99], [1.99, 4.73, 6.63], [5.46, 10.32, 8.17], [2.37, 2.24, 4.85], [9.45, 3.36, 2.2], [4.63, 2.71, 9.71], [0.98, 2.12, 2.0], [7.3, 0.38, 1.9], [3.42, 8.38, 5.83], [4.97, 2.5, 4.37], [0.89, 10.65, 0.81], [10.46, 0.35, 2.92], [6.7, 7.4, 2.31], [10.96, 3.15, 8.45], [7.98, 9.98, 9.3], [2.26, 6.06, 0.76], [9.08, 9.16, 1.81], [2.33, 10.4, 3.07], [6.51, 5.34, 6.47], [7.34, 4.52, 3.77]], "Si": [[2.23, 0.58, 8.97], [1.73, 9.65, 1.77], [10.79, 1.63, 7.91], [8.04, 0.64, 4.98], [0.08, 0.91, 1.49], [6.03, 6.05, 7.85], [4.1, 1.6, 10.77], [10.57, 4.09, 9.69], [6.69, 4.59, 2.24], [4.5, 9.95, 9.45], [5.31, 3.34, 8.39]], "Ta": [[2.98, 7.46, 10.63], [1.83, 4.22, 4.86], [10.28, 6.4, 5.67], [0.43, 7.28, 8.58]]}}, "density": {"method": "The volume that VASP's r²SCAN+rVV10 gave after the learned potential's quench.", "known_error": "It was 4% from the measured density (root mean square) in 45 oxide glasses and dense films.", "g_per_cm3": 6.71}, "thermal_conductivity": {"method": "Calculated by the harmonic theory of Allen and Feldman, in r²SCAN+rVV10 without spin, by our plane-wave PAW DFT code. That relaxed the cell's atoms again at its volume, to 0.003 eV/Å, and found its force constants by perturbation theory, at 500 eV and Γ. They were interpolated to 4×4×4 wavevectors, with the long-ranged forces of the Born charges. A mode's diffusivity sums its couplings to the others by the heat flux, and we gave that sum's delta function a Gaussian's standard deviation of 1.2 meV, which is four spacings of the lower half of the modes. The modes have Bose–Einstein statistics, and the structure is frozen at every temperature. Anharmonicity, the long free paths of sound waves, any electrons' heat and a film's interfaces are left out.", "known_error": "It usually reads low, and it failed its check on films. For about 55 bulk oxide glasses at room temperature, it gave a median 0.8 of the measured value, and 0.65 to 1.1 for eight in ten. About a quarter of those were measured as diffusivities, which we multiplied by our own heat capacities. For 19 oxide and nitride films the median was 0.8 too, but that range was 0.5 to 1.6, and it predicted the changes between one laboratory's films no better than assuming none. In–Zn and In–Ga–Zn oxides read 0.45 to 0.75, and no oxide of Hf or Zr could be checked. Other temperatures are nearly unchecked, and the cold values can be much lower still, as Si₃N₄'s was at 100 K.", "at_300_k_w_per_m_k": 0.657, "along_x_y_and_z_at_300_k_w_per_m_k": [0.647, 0.654, 0.671], "by_temperature_w_per_m_k": {"100 K": 0.342, "150 K": 0.456, "200 K": 0.543, "250 K": 0.608, "300 K": 0.657, "400 K": 0.722, "500 K": 0.761, "600 K": 0.785}}, "dielectric_response": {"method": "Perturbation theory in r²SCAN+rVV10 by our DFT code, on a shifted 2×2×2 mesh, with the ions' part from the harmonic modes at Γ. One soft mode can dominate that part in a cell.", "known_error": "These weren't themselves checked against measurements. In 356 oxide cells both constants were a median 2% above those of a method in VASP, whose static constant erred by about 25% against measured oxides. That one was 1.6 to 1.8 times too high for five of nine films with much La or Zr, and only 0.4 to 0.6 of the four highest measured constants, those of Nb₂O₅, SrTa₂O₆, LaLuO₃ and a bismuth borate.", "electronic_dielectric_constant": 3.54, "static_dielectric_constant": 11.8, "mean_born_charges_e": {"Hf": 4.8, "O": -2.15, "Si": 3.51, "Ta": 5.32}}, "run_times": ["r²SCAN+rVV10 relaxation, perturbation theory with a field and Allen–Feldman sums in our DFT code (101 atoms): 647 s on 16 vCPUs (AMD EPYC)."]}